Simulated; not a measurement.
{"formula": "K2MgSnCl6", "space_group": "P2_1/c", "property": "relaxed structure and formation energy", "method": {"name": "r²SCAN+rVV10", "program": "dft"}, "notes": ["A learned potential took the relaxation's first steps, and DFT finished it. No distortion of lower symmetry was looked for, except any that an order of spins or orbitals brings, so the crystal may be unstable against one.", "The values with spin–orbit coupling rest on a further run, with no atom moved. All the others leave it out.", "The hull is built from a list of measured and predicted phases of these elements, in the same method. Most of those were relaxed by a learned potential and then loosely by DFT, which in a few left the potential's cell as it was.", "A label such as Cl1 counts that element's sites, in the structure's order.", "The formation energy is relative to bcc K, hcp Mg, grey Sn and Cl₂ molecules.", "Our list of phases has no other structure of this formula, so none was compared.", "The gap of a halide in r²SCAN+rVV10 is typically 25 to 35% too narrow, by our tests."], "values": {"formation_energy_eV_per_atom": -1.953, "energy_above_hull_meV_per_atom": 28, "cohesive_energy_eV_per_atom": 3.45, "band_gap_eV": 3.72, "gap_is_direct": false, "least_direct_gap_eV": 3.89, "density_g_per_cm3": 2.7, "volume_Å3_per_atom": 26.69, "magnetic_order": "none", "formation_energy_with_spin_orbit_eV_per_atom": -1.95, "band_gap_with_spin_orbit_eV": 3.64, "least_direct_gap_with_spin_orbit_eV": 3.81, "dimensions_of_bonding": 3, "is_polar": false, "nearest_neighbours_Å": {"Mg–Cl": 2.5, "Sn–Cl": 2.81, "K–Cl": 3.09}, "neighbours": {"K": "8 Cl at 3.09 to 3.57 Å [1 more Cl at 4.11 Å]", "Mg": "6 Cl (2 at 2.50, 2 at 2.52 and 2 at 2.53 Å) [MgCl₆ octahedron]", "Sn": "6 Cl (2 at 2.81, 2 at 2.82 and 2 at 2.83 Å) [SnCl₆ octahedron]", "Cl1": "1 Mg at 2.53 Å, 1 Sn at 2.82 Å and 3 K (1 at 3.13, 1 at 3.33 and 1 at 3.50 Å)", "Cl2": "1 Mg at 2.52 Å, 1 Sn at 2.83 Å and 3 K (1 at 3.10, 1 at 3.30 and 1 at 3.57 Å)", "Cl3": "1 Mg at 2.50 Å, 1 Sn at 2.81 Å and 2 K at 3.09 and 3.11 Å"}, "lowest_mixture_of_other_formulas": [{"formula": "KMgCl3", "space_group": "Pnma", "share_of_atoms": 0.417, "formation_energy_eV_per_atom": -2.292, "structure_is_from": "Alexandria"}, {"formula": "KSn2Cl5", "space_group": "I4/mcm", "share_of_atoms": 0.4, "formation_energy_eV_per_atom": -1.514, "structure_is_from": "the Materials Project"}, {"formula": "K4MgCl6", "space_group": "R-3c", "share_of_atoms": 0.183, "formation_energy_eV_per_atom": -2.296, "structure_is_from": "Alexandria"}], "energy_above_that_mixture_meV_per_atom": 28}, "structure": {"cell": {"a": 7.031, "b": 7.443, "c": 12.375, "beta": 124.49}, "sites": [["K", "4e", 0.2216, 0.0776, 0.7479], ["Mg", "2a", 0, 0, 0], ["Sn", "2d", 0.5, 0, 0.5], ["Cl", "4e", 0.1241, 0.2116, 0.4491], ["Cl", "4e", 0.2448, 0.6812, 0.451], ["Cl", "4e", 0.3341, 0.0225, 0.2341]], "relaxed_in": "r²SCAN+rVV10", "before_relaxation": {"source": "a calculated one from the Alexandria database", "space_group": "P2_1/c", "cell": {"a": 7.241, "b": 7.523, "c": 12.638, "beta": 124.68}, "sites": [["K", "4e", 0.2279, 0.0664, 0.7485], ["Mg", "2a", 0, 0, 0], ["Sn", "2d", 0.5, 0, 0.5], ["Cl", "4e", 0.1344, 0.2173, 0.4503], ["Cl", "4e", 0.2378, 0.6883, 0.453], ["Cl", "4e", 0.3279, 0.0234, 0.2341]]}}, "notes_on_the_results": {"notes": ["Through its 6 Cl, Mg shares corners with 6 Sn. Through its 6 Cl, Sn shares corners with 6 Mg. That count leaves out K.", "No moments survive from a start with parallel spins.", "The band gap is indirect, from Γ to the zone-boundary point k = (0.5, 0, 0). The least direct gap lies at the zone-boundary point k = (0.5, 0, 0). Here k is in the reciprocal axes of the conventional cell."], "on_the_method": {"known_error": "On compounds with a large volume per atom in our tests, it missed measured formation enthalpies by 0.06 eV per atom and volumes by 1.7% on average. Its competing phases and elements may have used any of our builds. Put on one zero, their energies agreed within 0.13 meV per atom in nine of ten, but about one magnetic run in fifty ended in another state."}}, "run_times": {"relaxation_and_ground_state": ["The learned potential PET-MAD, first guess at the structure, which DFT may not use (20 atoms): 13 s on 4 vCPUs (Intel Xeon).", "r²SCAN+rVV10 single point, 2 runs (20 atoms): 10 s (24 k-points, spin-polarised) and 13 s (72 k-points) on 16 vCPUs (Intel Xeon).", "r²SCAN+rVV10 single point (20 atoms, 12 k-points): 8 s on 4 vCPUs (Intel Xeon).", "r²SCAN+rVV10 relaxation (20 atoms, 24 k-points, 5 steps): 10 s on 16 vCPUs (Intel Xeon).", "r²SCAN+rVV10 single point with band energies, 2 runs (20 atoms, 24 k-points): 11 s (bands at 31 k-points) and 16 s (bands at 54 k-points) on 16 vCPUs (Intel Xeon).", "r²SCAN+rVV10+SOC single point with band energies (20 atoms, 12 k-points, bands at 13 k-points): 15 s on 16 vCPUs (Intel Xeon).", "Together these used 21 vCPU-minutes."]}}